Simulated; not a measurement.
{"formula": "SrPTe3", "space_group": "P2_1/c", "property": "point defect", "of": {"defect": "Te vacancy", "site": ["Te", "4e", 0.1226, 0.1913, 0.9482]}, "method": {"name": "DD-RSH-CAM supercell at one k-point, with the atoms held where r²SCAN+rVV10 left them after a search in PBEsol, and corrected for its size", "program": "VASP 6.6.1, with our DFT code for the band gap and the permittivities, and pydefect 0.10.1 for the correction", "known_error": "Seven anion vacancies' levels were 0.2 eV from measured ones on average."}, "notes": ["Charges from +2 to −2 were calculated, in a supercell of 60 atoms whose images lie 11.2 Å apart. There, at one mean-value k-point, away from Γ, VASP relaxed nine defect structures with PBEsol, and then, with r²SCAN+rVV10, the best at each charge that the defect held. A relaxation stops, often at its first step in the second functional, once it is predicted to gain under 4 meV more in the first or 8 meV in the second, and that gain is counted. One that runs out of steps may have up to 50 meV left. The size correction (after Kumagai and Oba) uses a static permittivity of 11.3 to 13.6 by axis. Of three sites it is on the one that is lowest at a charge of 0, by 0.09 and 0.14 eV in PBEsol. Its other charges were started only there, and on another site its levels may differ.", "The remaining notes are on the crystal's structure and ground state.", "The gap in r²SCAN+rVV10 is typically 20 to 30% too narrow, by our tests."], "caution": "Some of these results are doubtful; see the notes after them.", "values": {"host_band_gap_eV": 1.94, "stable_charges": [0], "further_charges_may_be_stable": true, "transition_levels": []}, "structure": {"cell": {"a": 7.653, "b": 8.181, "c": 12.729, "beta": 124.59}, "sites": [["Sr", "4e", 0.2223, 0.1022, 0.2546], ["P", "4e", 0.1124, 0.6027, 0.0591], ["Te", "4e", 0.1226, 0.1913, 0.9482], ["Te", "4e", 0.2696, 0.715, 0.9503], ["Te", "4e", 0.3774, 0.0102, 0.7705]], "relaxed_in": "r²SCAN+rVV10", "starting_structure": "a calculated one from the Alexandria database"}, "ground_state": {"method": "r²SCAN+rVV10", "program": "our DFT code", "energy_above_hull_meV_per_atom": 32, "magnetic_order": "none"}, "notes_on_the_results": {"notes": ["VASP then ran DD-RSH-CAM on one of the defect's structures and on the perfect cell, with the atoms held. Those are the states that were stable in r²SCAN or might become so, and the hybrid hasn't tested any other charge. The valence-band top is the perfect cell's highest level, moved by r²SCAN's step from its k-point to the true top, and the gap of 1.9 eV is DD-RSH-CAM's by our DFT code. These values leave out spin–orbit coupling, which narrows the ground state's gap by 0.06 eV. DD-RSH-CAM's share of exact exchange falls from 100% at short range to 11% at long range, which is the inverse of the crystal's electronic permittivity, and is half way between at 0.4 Å.", "The defect seems to be neutral at every Fermi level, with no level found in the gap. No positive state was found to be stable in the gap. No negative state was found to be stable in the gap.", "Counting from the valence-band top, the study from r²SCAN+rVV10's energies, in HSE06's gap of 1.9 eV, has no level in the gap.", "At a charge of 0, its nearest P (at first 2.43 Å away) moves about 0.45 Å inwards.", "The study in r²SCAN has these doubts, which the hybrid hasn't tested. A separate search, for the crystal's doping limits, found this defect lower, with a formation energy at the valence-band top of 3.93 eV at a charge of −2 and 7.72 eV at −4, though perhaps on another site. So a stable charge or a level may be missing or wrong here."]}, "run_times": {"this_property": ["Our DFT code, r²SCAN DFPT permittivity and Born charges with their ground state (20 atoms, 24 k-points, further k-points of its own for the field's response): 3.8 min on 16 vCPUs (Intel Xeon).", "Our DFT code, RPA@r²SCAN dielectric matrix at one q-point with its ground state (20 atoms, 1 k-point, 2,737 empty bands, 100 eV screening cutoff): 3.5 min on 16 vCPUs (Intel Xeon).", "Our DFT code, DD-RSH-CAM single point (20 atoms, 24 k-points): 3.5 min on 32 vCPUs (Intel Xeon).", "Our DFT code, DD-RSH-CAM's screened stand-in single point with band energies (20 atoms, 24 k-points, bands at 6 k-points): 8.0 min on 32 vCPUs (Intel Xeon).", "Our DFT code, r²SCAN single point (20 atoms, 18 k-points): 14 s on 4 vCPUs (Intel Xeon).", "Our DFT code, r²SCAN single point (20 atoms, 60 k-points): 16 s on 16 vCPUs (AMD EPYC).", "Our DFT code, r²SCAN single point with band energies, 4 runs (20 atoms): from 18 s (36 k-points, bands at 4 k-points) to 29 s (18 k-points, bands at 70 k-points) on 16 vCPUs, summing to 96 s.", "Our DFT code, r²SCAN single point with band energies (20 atoms, 18 k-points, bands at 8 k-points): 21 s on 4 vCPUs (Intel Xeon).", "Our DFT code, HSE06 single point with band energies (20 atoms, 24 k-points, bands at 6 k-points): 9.5 min on 32 vCPUs (Intel Xeon).", "Our DFT code, r²SCAN DFPT Γ-point phonons, permittivity and Born charges with their ground state (20 atoms, 24 k-points, further k-points of its own for the field's response): 1.8 min on 16 vCPUs (AMD EPYC).", "pydefect, finite-size charge corrections, 6 runs: 2 to 3 s each on 4 vCPUs (AMD EPYC), summing to 13 s.", "Its runs, timed or not, include those on the perfect crystal, and the semilocal search for the defect's structures."]}}